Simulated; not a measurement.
{"formula": "BaH2TeO2F4", "space_group": "Pmn2_1", "property": "orbital make-up of the electronic states", "method": {"name": "r²SCAN, with Löwdin's projections of the states", "program": "our DFT code", "known_error": "In our tests on 61 crystals, our DFT code and VASP agreed within 0.05 eV on a centre and 1 point on a share nine times in ten, but another choice of orbitals often changes a share by 10 to 60% of itself, and typically moves a centre by 0.1 eV, or by 0.3 for an early metal's d and 0.7 for a metal's p."}, "notes": ["Our DFT code projects the states on free atoms' orbitals, made orthogonal by Löwdin's method, and our own script averages over energy, so counts and shares are approximate.", "A shell's centre is the mean energy of the middle 80% of its filled states, over all its element's atoms, and its marks are the means around their 10% and 90% points. Its count includes its share of the bonds, so a formally empty shell has one too.", "What a shell has below the lowest energy that is counted, as in the 2s bands of N, O and F, is left out, so its count can be short.", "Energies are from the valence-band top, and states are counted down to −12 eV, or −17 for Ba 5p and Te 5s. A shell may have gaps between its marks, so its centre is a mean and needn't be a level. Weight in a distant band can pull a mark far out, and the centre too.", "The shares of the highest filled and the lowest empty state are means over any states that are degenerate with them. Those within 0.3 eV can differ, since a flatter band nearby can outweigh that state.", "The rest of the states lies in shells that aren't named, such as most elements' outer s, or in no orbital, as between the atoms. Most metals' empty p shells aren't projected on, so their neighbours' counts and shares take in part of that weight.", "The empty d shell of Ba is projected on for the shares, and not for the counts.", "The d shell of Ba is wide enough to take in part of the neighbours' states, so its weight in the filled states can be too high.", "These states are calculated without spin–orbit coupling, which would split Ba 5p and Te 5p.", "The remaining notes are on the crystal's structure and ground state.", "The gap in r²SCAN is typically 20 to 30% too narrow, by our tests.", "With spin–orbit coupling a gap in r²SCAN is usually too narrow, so it needn't be nearer the real one than the gap without."], "caution": "The crystal's structure or ground state is in some doubt; see the notes after the results.", "structure": {"cell": {"a": 8.236, "b": 7.057, "c": 4.697}, "sites": [["Ba", "2a", 0, -0.1439, 0], ["H", "4b", 0.2075, 0.4564, -0.0607], ["Te", "2a", 0, 0.3604, 0.3103], ["O", "4b", 0.1695, 0.5139, 0.1167], ["F", "2a", 0, 0.2376, -0.0657], ["F", "2a", 0, 0.6922, 0.5092], ["F", "4b", 0.1699, 0.1314, 0.3455]], "relaxed_in": "r²SCAN", "starting_structure": "a calculated one from the Open Quantum Materials Database"}, "values": {"filled_shells": {"Ba 5p": {"electrons_per_atom": 6.0, "centre_eV": -9.63, "lower_mark_eV": -9.8, "upper_mark_eV": -8.6}, "H 1s": {"electrons_per_atom": 0.3, "centre_eV": -5.98, "lower_mark_eV": -9.2, "upper_mark_eV": -3.0}, "Te 5s": {"electrons_per_atom": 1.6, "centre_eV": -7.96, "lower_mark_eV": -10.5, "upper_mark_eV": -0.1}, "Te 5p": {"electrons_per_atom": 1.7, "centre_eV": -4.44, "lower_mark_eV": -6.6, "upper_mark_eV": -0.4}, "O 2p": {"electrons_per_atom": 5.0, "centre_eV": -2.96, "lower_mark_eV": -7.1, "upper_mark_eV": -0.8}, "F 2p": {"electrons_per_atom": 5.7, "centre_eV": -2.6, "lower_mark_eV": -5.1, "upper_mark_eV": -1.2}}, "shares_within_0.3_eV_of_the_valence_band_top_percent": {"F 2p": 42, "O 2p": 27, "Te 5s": 16, "Te 5p": 12, "Ba 5d": 1, "the rest": 3}, "shares_within_0.3_eV_of_the_conduction_band_bottom_percent": {"Te 5p": 56, "F 2p": 15, "O 2p": 7, "Ba 5d": 5, "Te 5s": 4, "H 1s": 1, "the rest": 13}, "shares_of_the_highest_filled_state_percent": {"F 2p": 36, "O 2p": 33, "Te 5s": 17, "Te 5p": 11, "Ba 5d": 1, "the rest": 2}, "shares_of_the_lowest_empty_state_percent": {"Te 5p": 53, "F 2p": 15, "O 2p": 9, "Ba 5d": 5, "Te 5s": 5, "the rest": 12}}, "ground_state": {"method": "r²SCAN", "program": "our DFT code", "energy_above_hull_meV_per_atom": 38, "magnetic_order": "none"}, "notes_on_the_results": {"notes": ["The highest energy at which Ba 5p holds most of the states is −9.45 eV, and the next band begins 2.40 eV above that.", "The remaining notes are on the crystal's structure and ground state.", "The crystal's relaxation moved far from the starting structure."]}, "run_times": {"this_property": ["Our DFT code, r²SCAN single point with density of states, 2 runs (20 atoms, 72 k-points, 672-point k-mesh for the density of states): 36 to 47 s each on 16 vCPUs (AMD EPYC).", "Of these, the runs added for the analysis of the shells (methods run: r²SCAN) used 9.6 vCPU-minutes.", "Of these, the runs added for the analysis of the band edges (methods run: r²SCAN) used 13 vCPU-minutes.", "A calculation may also rest on runs that weren't added for it."]}}